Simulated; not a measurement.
{"formula": "CaLa2CoO6", "space_group": "P-1", "property": "relaxed structure and formation energy", "method": {"name": "r²SCAN+U (U = 2.3 eV on Co)", "program": "dft", "known_error": "On oxides and halides with a U in our tests, it missed measured formation enthalpies by 0.03 eV per atom and volumes by 1% on average. Its competing phases and elements may have used any of our builds. Put on one zero, their energies agreed within 0.13 meV per atom in nine of ten, but about one magnetic run in fifty ended in another state."}, "notes": ["A learned potential took the relaxation's first steps, and DFT finished it. No distortion of lower symmetry was looked for, except any that an order of spins or orbitals brings, so the crystal may be unstable against one.", "The hull is built from a list of measured and predicted phases of these elements, in the same method. Most of those were relaxed by a learned potential and then loosely by DFT, which in a few left the potential's cell as it was.", "The energies of the metals with a U, and of O₂, F₂ and Cl₂, each have a shift that is fitted to measured formation enthalpies.", "A label such as O1 counts that element's sites, in the structure's order.", "The crystal's structure is within 0.1 Å of space group R-3.", "Through its 6 O, Ca shares faces with 2 La, edges with 6 La, and corners with 6 Co. Through its 9 O, La shares faces with 1 Ca and 1 Co, edges with 3 Ca, 6 La and 3 Co, and corners with 6 La. Through its 6 O, Co shares faces with 2 La, edges with 6 La, and corners with 6 Ca.", "The formation energy is relative to fcc Ca, double hcp La, Co's fitted energy and O₂'s fitted energy.", "Our list of phases has no other structure of this formula, so none was compared.", "In our tests on oxides, the gap in r²SCAN with a U missed measured ones by 0.5 eV on average, and was about as often too wide as too narrow.", "r²SCAN+U can choose the wrong magnetic order, or give one to a crystal that really has none.", "With a U, an order of the d orbitals can distort a crystal far more than it really does."], "caution": "Some of these results are doubtful; see the notes after them.", "structure": {"cell": {"a": 5.551, "b": 5.563, "c": 5.579, "alpha": 62.19, "beta": 62.28, "gamma": 62.32}, "sites": [["Ca", "1a", 0, 0, 0], ["La", "2i", 0.2567, 0.2565, 0.259], ["Co", "1h", 0.5, 0.5, 0.5], ["O", "2i", 0.1897, 0.7166, 0.3548], ["O", "2i", 0.2851, 0.6431, 0.8128], ["O", "2i", 0.3557, 0.1887, 0.7104]], "relaxed_in": "r²SCAN+U (U = 2.3 eV on Co)", "before_relaxation": {"source": "a calculated one from the Materials Project", "space_group": "R-3", "cell": {"a": 5.823, "c": 13.454}, "sites": [["Ca", "3a", 0, 0, 0], ["La", "6c", 0, 0, 0.2607], ["Co", "3b", 0, 0, 0.5], ["O", "18f", 0.0417, 0.4316, 0.2483]]}}, "values": {"formation_energy_eV_per_atom": -2.86, "energy_above_hull_meV_per_atom": 43, "band_gap_eV": 1.97, "gap_is_direct": false, "least_direct_gap_eV": 2.03, "density_g_per_cm3": 6.13, "volume_Å3_per_atom": 12.8, "magnetic_order": "ferromagnetic", "kind_of_order_is_decided_in_this_method": false, "net_moment_μB_per_formula_unit": 1.0, "dimensions_of_bonding": 3, "is_polar": false, "nearest_neighbours_Å": {"Co–O": 1.88, "Ca–O": 2.23, "La–O": 2.41}, "neighbours": {"Ca": "6 O (2 at 2.23 and 4 at 2.24 Å) [CaO₆ octahedron, angles 84 to 96°]", "La": "9 O at 2.41 to 3.02 Å [3 more O at 3.36 to 3.37 Å]", "Co": "6 O (4 at 1.88 and 2 at 1.89 Å) [CoO₆ octahedron]", "O1": "1 Co at 1.88 Å, 1 Ca at 2.24 Å and 3 La (1 at 2.41, 1 at 2.68 and 1 at 2.97 Å)", "O2": "1 Co at 1.89 Å, 1 Ca at 2.24 Å and 3 La (1 at 2.41, 1 at 2.67 and 1 at 2.98 Å)", "O3": "1 Co at 1.88 Å, 1 Ca at 2.23 Å and 3 La (1 at 2.41, 1 at 2.65 and 1 at 3.02 Å)"}, "shortest_distances_of_other_pairs_Å": {"La–Co": 3.25, "Ca–La": 3.45, "La–La": 3.89, "Ca–Co": 3.99}, "lowest_mixture_of_other_formulas": [{"formula": "LaCoO3", "space_group": "R-3c", "share_of_atoms": 0.5, "formation_energy_eV_per_atom": -2.546, "structure_is_from": "the Materials Project"}, {"formula": "La2O2(O2)", "space_group": "C2/m", "share_of_atoms": 0.3, "formation_energy_eV_per_atom": -3.24, "structure_is_by_analogy": true}, {"formula": "CaO", "space_group": "Fm-3m", "share_of_atoms": 0.2, "formation_energy_eV_per_atom": -3.293, "structure_is_from": "the Materials Project"}], "energy_above_that_mixture_meV_per_atom": 43}, "notes_on_the_results": {"notes": ["Another state ties with parallel spins, which are shown by convention.", "The lowest orders that were compared lie within 1 meV per magnetic atom of each other, so in this method the crystal would order only below about 10 K, if at all, unless other pairs of spins couple more strongly.", "The crystal's relaxation began in space group R-3 with 10 atoms in the primitive cell, and didn't keep that symmetry.", "The magnetic order is undecided, since the lowest states are too close to rank with confidence.", "The gap depends on the order: in r²SCAN+U and on the same k-points, another state, with opposed spins and no net moment, has a gap that is 0.06 eV wider.", "Occupations of the d shells' natural orbitals, out of 1 for each spin, with U = 2.3 eV on Co: Co, majority 1.00 × 2, 0.99, 0.54 × 2 and minority 1.00, 0.99, 0.42, 0.40, 0.17.", "The electrons with a U may settle in several states, and this is the lowest that a search found in this cell. The orbitals with a U have less symmetry than the starting structure, and the atoms were free to follow.", "The band gap is indirect, from a point near k = (0.12, 0.03, −0.45) to Γ. Both edges of the gap belong to the minority spin. The least direct gap within one spin lies at the zone-boundary point k = (0.5, 0, 0.5). Here k is in the reciprocal axes of the conventional cell."]}, "run_times": {"relaxation_and_ground_state": ["r²SCAN+U single point, 25 runs: from 5 s (10 atoms, 48 k-points, light settings) to 38 s (10 atoms, 4×4×4 k-mesh, spin-polarised) on 4 vCPUs, summing to 6.9 min.", "r²SCAN+U single point, 6 runs (spin-polarised): from 4 s (10 atoms, 48 k-points, light settings) to 21 s (20 atoms, 180 k-points) on 16 vCPUs (AMD EPYC), summing to 53 s.", "r²SCAN+U single point (20 atoms, 72 k-points, spin-polarised, light settings): 3 s on one H100 GPU.", "r²SCAN+U search for the lowest filling of the orbitals, 3 runs (10 atoms, 3×3×3 k-mesh, spin-polarised, light settings): 10 s to 4.3 min each on 4 vCPUs (Intel Xeon), summing to 5.5 min.", "r²SCAN+U relaxation, 6 runs (10 atoms, spin-polarised): from 16 s (4×4×4 k-mesh, 5 steps) to 27 s (4×4×4 k-mesh, 6 steps) on 16 vCPUs (AMD EPYC), summing to 1.8 min.", "r²SCAN+U relaxation (10 atoms, 4×4×4 k-mesh, spin-polarised, 6 steps): 39 s on 4 vCPUs (Intel Xeon Platinum 8488C).", "r²SCAN+U single point with band energies (10 atoms, 360 k-points, bands at 247 k-points, spin-polarised): 4 s on one H100 GPU.", "r²SCAN+U single point with band energies (10 atoms, 360 k-points, bands at 52 k-points, spin-polarised): 12 s on 16 vCPUs (AMD EPYC).", "Together these used 98 vCPU-minutes and 8 s of an H100."]}}